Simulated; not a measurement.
{"film": "amorphous InGaZnO₄ of low density (5.53 g/cm³)", "defect": "one H in an oxygen vacancy", "method": "Plane-wave PAW DFT in VASP 6.6.1, with the potentials In_d, Ga_d_GW, Zn, O and H, at 450 eV, in a periodic amorphous cell of about 72 metal atoms, made self-consistent at the one k-point (¼, ¼, ¼). Each run begins with a rough one in PBEsol, which in a charged cell gives a BRMIX warning, as it starts from neutral atoms. Every run is a single point at a structure that r²SCAN relaxed in our DFT code, in a cell that a learned potential had quenched. A defect's structure is a minimum from a search about one site. It needn't be the lowest there, nor its charge the stable one. The cell has one defect for about 100 O, and a uniform background cancels any charge. Its O are matched to the perfect film's by the least movement, which also names any vacant site, and a distance from the defect is from the nearest of that site and its H. r²SCAN and LAK are meta-GGAs, and HSE06 is a screened hybrid. A quadrupole coupling, as NMR sees it, is C_Q = eQV_zz/h, where V_zz is the largest principal value in size of the electric field gradient at the nucleus, with the atoms at rest and no spin. η is that tensor's asymmetry, from 0 to 1, and near 1 the sign of C_Q means little. Q is 2.85783 for ²H, −25.58 for ¹⁷O, 772 for ¹¹⁵In, 107 for ⁷¹Ga and 122 for ⁶⁷Zn, in mb (Pyykkö, Mol. Phys. 116, 1328, 2018), the last good to 8%. The cores are frozen, so their polarisation is left out. The atoms described are any H, any hydroxyl's O, the nearest metal to any H on metal and, where electrons are trapped, the nearby metal or pair of metals whose spheres gain most s electrons in r²SCAN. Beside an H, those must also match the metals that hold the electrons in our DFT code. If that leaves no O or no metal, the most changed one is added, which is that within 4 Å whose 1s level the defect moves most, up or down. In, Ga and Zn count as bonded to O within 2.65, 2.35 and 2.5 Å, and to H within 2.45, 2.2 and 2.25, and H to O within 1.3.", "film's_making": "The film is modelled by 8 cubic, periodic and stoichiometric cells of 168 atoms, with no surface and no hydrogen of their own. A learned potential cooled each from a melt, at 10 K/ps from 1,900 to 700 K, in a swollen box that it then released, which left it less dense, with wider voids. r²SCAN relaxed the cells to zero pressure, though a cube keeps a shear stress of about 1 GPa, and aged them: it put a vacancy (neutral, and +2) or a proton at each O, or a hydride beside each metal atom, relaxed, undid that and relaxed again, and kept any form that was over 0.04 eV lower with no O–O or metal–metal bond. A wider search can still find lower ones. A sputtered or ALD film isn't made so, and its structure may differ.", "known_errors": "Against PySCF's r²SCAN with all electrons in 11 small molecules, the gradients at In, Ga and Zn were on average 10 to 12% too small with the usual potentials, and 2 to 4% with semicore ones, which free the next s and p shells. With either they were about 4% too small at O, and 3% too large at H. In four cells of amorphous InGaZnO₄, semicore potentials raised In's by 10%, Ga's by 9% and Zn's by 4%. No value here is corrected for that. In five defects' cells with the usual potentials, a cutoff of 600 eV or four k-points moved an element's in r²SCAN by under 1% on average. No larger cell was tried, and no second code has repeated a film.", "lab_check": "Against seven measured couplings of Zn, Ga and O in crystalline oxides and hydroxides, r²SCAN's median miss was 20%, which misses our bar of 15%, LAK's 20% and HSE06's 18%. r²SCAN's were 20 to 26% too small at three Ga, 43% at the one Zn, and up to 17% too large at three O. With semicore potentials, which we tried afterwards, its median miss was 18%. We found none at In or H, or in a film.", "series": "Quadrupole couplings: single H atoms in oxygen vacancies in amorphous InGaZnO₄ of low density (5.53 g/cm³)", "cell": {"name": "cell 3, site 116", "atoms_with_no_defect": "In24 Ga24 Zn24 O96", "side_Å": 13.13, "film's_density_g/cm³": 5.53}, "charge": "+1", "hydrogen_is": "H on metal", "metals_about_the_vacant_site_in_the_perfect_film": "GaZn2", "atoms_within_4_Å_of_the_defect_or_described_below,_by_their_numbers_in_this_cell,_xyz_in_Å": "the vacant site: -0.56 -0.37 -0.46; H 167: 0.00 0.00 0.00; Ga 45: -0.15 0.04 1.63; Zn 60: 1.03 0.88 -1.12; Zn 54: 0.11 -2.57 -1.38; O 104: 1.53 -1.23 -1.52; O 158: -1.92 0.51 1.84; O 134: 0.40 2.62 -0.62; O 163: 0.07 -1.63 2.30; O 80: 1.20 0.97 2.43; O 100: -0.91 -3.53 -0.16; O 119: 2.96 -0.84 1.17; Zn 53: -1.12 -2.92 1.59; O 161: 2.99 1.57 -0.32; Ga 35: 2.82 1.13 1.53; Ga 47: 3.04 -1.65 -0.47; O 78: 1.34 1.14 -3.05; O 114: -0.80 -2.65 -3.29; O 136: -3.13 -2.52 1.61; In 9: 1.81 -0.81 -3.65", "about_this_form": ["The film doesn't go back once this defect is undone, so its changes include a lasting rearrangement."], "nuclei": [{"nucleus": "²H of atom 167", "is": "an H on metal", "neighbours_(and_how_many_O_each_metal_has)": "Ga at 1.63 Å (3 O), Zn at 1.76 Å (4 O); nearest O at 2.48 and 2.71 Å", "C_Q_MHz": {"r²SCAN": 0.077, "LAK": 0.08, "HSE06": 0.079}, "η": {"r²SCAN": 0.26, "LAK": 0.26, "HSE06": 0.27}}, {"nucleus": "¹⁷O of atom 104", "is": "the most changed O within 4 Å", "neighbours_(and_how_many_O_each_metal_has)": "Ga at 1.89 Å (4 O), Zn at 1.95 Å (4 O), In at 2.18 Å (5 O), Zn at 2.21 Å (4 O)", "from_the_defect_Å": 2.48, "in_the_perfect_film": "Ga at 1.82 Å (4 O), Zn at 1.99 Å (4 O), In at 2.09 Å (5 O)", "moved_from_there_Å": 0.3, "in_the_perfect_film_in_r²SCAN": {"C_Q_MHz": 4.78, "η": 0.72}, "C_Q_MHz": {"r²SCAN": 2.74, "LAK": 2.64, "HSE06": 2.82}, "η": {"r²SCAN": 0.79, "LAK": 0.79, "HSE06": 0.82}}, {"nucleus": "⁷¹Ga of atom 45", "is": "the nearest metal to an H on metal", "neighbours": "O at 1.82, 1.83 and 1.85 Å; H at 1.63 Å; nearest metal Zn at 3.10 Å", "from_the_defect_Å": 1.63, "in_the_perfect_film": "O at 1.83, 1.83, 1.85 and 1.85 Å; nearest metal Zn at 3.03 Å", "moved_from_there_Å": 0.35, "in_the_perfect_film_in_r²SCAN": {"C_Q_MHz": -7.4, "η": 0.57}, "C_Q_MHz": {"r²SCAN": 9.2, "LAK": 9.0, "HSE06": 9.8}, "η": {"r²SCAN": 0.76, "LAK": 0.76, "HSE06": 0.7}}], "other_atoms_within_4_Å": {"columns": "the atom (and its neighbours), its distance from the defect in Å, C_Q in MHz in the perfect film in r²SCAN, the same here in r²SCAN, LAK and HSE06, and η here in r²SCAN", "rows": ["Zn 60 (4 O and 1 H, was 3 O) 1.76 52.8 28.4 29.1 28.9 0.40", "Zn 54 (4 O) 2.48 22.0 -26.1 -26.2 -27.5 0.51", "O 158 (InGaZn) 2.71 5.53 5.52 5.08 5.74 0.51", "O 134 (InGaZn) 2.72 4.46 4.54 4.15 4.79 0.80", "O 163 (GaZn2) 2.83 4.63 4.22 3.87 4.43 0.55", "O 80 (Ga2Zn) 2.88 4.79 5.29 4.99 5.49 0.52", "O 100 (GaZn2) 3.19 5.06 5.34 4.95 5.50 0.38", "O 119 (Ga3) 3.29 4.41 4.31 4.05 4.45 0.71", "Zn 53 (4 O) 3.32 28.6 28.6 29.0 29.2 0.80", "O 161 (InGa2Zn, was InGa2) 3.40 4.62 -2.52 -2.37 -2.62 0.75", "Ga 35 (5 O) 3.40 15.8 12.2 12.4 12.7 0.23", "Ga 47 (4 O) 3.49 -11.2 8.5 8.4 8.8 0.69", "O 78 (InZn3) 3.52 1.93 1.67 1.52 1.78 0.62", "O 114 (GaZn3) 3.64 1.78 2.06 1.90 2.16 0.58", "O 136 (InZn3) 3.94 1.42 1.74 1.70 1.80 0.65", "In 9 (5 O) 4.00 -166 -252 -249 -268 0.33"]}, "run_times": ["r²SCAN ground state, with core levels and field gradients, in VASP, 2 runs (168 atoms): 435 to 896 s each on 16 vCPUs (AMD EPYC, Intel Xeon).", "LAK ground state, with core levels and field gradients, in VASP (168 atoms): 804 s on 16 vCPUs (AMD EPYC).", "HSE06 ground state, with core levels and field gradients, in VASP (168 atoms): 1,986 s on 16 vCPUs (Intel Xeon)."]}